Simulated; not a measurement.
{"formula": "FeRhCu", "space_group": "P4/nmm", "property": "magnetocrystalline anisotropy and orbital moments", "method": {"name": "r²SCAN with spin–orbit coupling, in the projected form, by second variation, summed by tetrahedra", "program": "dft", "known_error": "On 20 ferromagnetic metals in our tests, given their measured structures and orders, it had the measured easy direction for 16 and the anisotropy constant within a factor of two for 10, but another order can reverse its sign. r²SCAN has no unique form for spins that can tilt. On 60 random magnets with small cells, in the DFT code but with smearing, older PAW data and coarser k-meshes, the spin–orbit part in its multicollinear form, which we trust less, differed from the projected form's by a median of 21%, and had the other sign for 6. In the projected form, second variation came within 10% of self-consistent runs for 56 of the 58 of those that had both."}, "notes": ["The anisotropy is for 0 K, and includes the dipolar energy. We haven't tested the orbital moments against measurements.", "The remaining notes are on the crystal's structure and ground state.", "r²SCAN puts the magnetic metals Cr, Fe and Co too low in energy beside many of their compounds, so one that has been made can seem unstable, most of all where that element is among its competing phases.", "r²SCAN can give a metal moments that are too large, or that the real one lacks, and can choose the wrong order."], "caution": "Some of these results are doubtful; see the notes after them.", "values": {"anisotropy_constant_MJ_per_m3": -0.082, "anisotropy_energy_meV_per_magnetic_atom": -0.019, "easy_plane_at_right_angles_to": "c", "direction_is_clear_of_the_k_point_error": false, "spin_magnetisation_T": 1.21, "orbital_moments_μB": {"spins along c": {"Fe": 0.053, "Rh": 0.053, "Cu": 0.002}, "spins along a": {"Fe": 0.056, "Rh": 0.066, "Cu": 0.002}}}, "structure": {"origin_choice": 2, "cell": {"a": 2.951, "c": 8.697}, "sites": [["Fe", "2c", 0.25, 0.25, 0.0846], ["Rh", "2c", 0.25, 0.25, 0.7508], ["Cu", "2c", 0.25, 0.25, 0.4274]], "relaxed_in": "r²SCAN", "starting_structure": "a calculated one from the Alexandria database"}, "ground_state": {"method": "r²SCAN", "program": "dft", "energy_above_hull_meV_per_atom": 78, "magnetic_order": "ferromagnetic"}, "notes_on_the_results": {"notes": ["Spin–orbit coupling is added to the collinear state by second variation. In r²SCAN the spin moments within atomic spheres are Fe 3.17, Rh 0.83, Cu 0.06 μB. The magnetic atoms are taken to be those of Fe.", "The spins come out lying in the plane at right angles to c. Along c they cost 0.0194 meV per magnetic atom more, so K = −0.082 MJ/m³, to within about 0.054 from the k-points and how they are summed. K is too near its error, so which direction is easier isn't settled.", "In meV per magnetic atom, the energy along a less that along c is made of +0.077 from spin–orbit coupling in second variation with smearing, −0.001 from removing the smearing and −0.095 from the dipolar fields between the atoms (without a sample's shape). Half the change in each element's spin–orbit energy is Fe −0.101, Rh +0.209, Cu −0.036. That splits what two elements cause together equally between them, and would add up to the first part if second order were exact.", "Orbital moments are means over a site's atoms, projected on orthogonalised (Löwdin) atomic orbitals, in second variation, and positive where parallel to the atom's spin.", "The anisotropy field 2|K|/M would be 0.171 T, but no field, magnetic hardness or energy product is given as a value, since K's sign isn't settled.", "The dipolar part is summed over the spin density of the run without spin–orbit coupling. It leaves out each atom's field on itself, taking an atom to be all the points that lie nearest to it. With touching spheres as the atoms, it would be −0.094 meV per magnetic atom, in place of −0.095.", "In its projected form, r²SCAN sees the spin density only along the direction that is being tested, so a tilt of the spins away from that direction has no exchange field.", "The finest k-mesh has 3,888 points. The directions' energies are summed on it by tetrahedra, which have no smearing but converge more slowly with the k-mesh. The density, the spin and orbital moments and the elements' shares have a Gaussian smearing of 0.1 eV. The PAW data and the cutoff, of 561 eV, are the defaults of the DFT code.", "The remaining notes are on the crystal's structure and ground state.", "The ground state leaves out spin–orbit coupling, which is strong on Rh, and can change or remove the moments, and with them the order and any gap."]}, "run_times": {"this_property": ["r²SCAN single point (6 atoms, 486 k-points, spin-polarised): 11 s on 4 vCPUs (Intel Xeon).", "NumPy and SciPy, dipolar sum over the spin density: 2 s on 4 vCPUs (Intel Xeon).", "r²SCAN single point with force-theorem magnetic anisotropy, continued from the converged state (6 atoms, 486 k-points, 3,888-point k-mesh for the non-self-consistent bands, spin-polarised): 1.7 min on 4 vCPUs (Intel Xeon).", "Together these used 7.7 vCPU-minutes."]}}